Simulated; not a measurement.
{"formula": "Y2Co2Al", "space_group": "C2/c", "property": "electric field gradients and quadrupole couplings", "method": {"name": "r²SCAN", "program": "dft", "known_error": "In our tests on 74 crystals, none a known magnet or with a U, 83 quadrupole couplings lay typically 10% from the measured ones, but small ones can be far off, and in four salts with nearly degenerate d orbitals Fe's Mössbauer splittings were mostly 1.6 to 3 times too large."}, "notes": ["The gradients are for atoms at rest. Vzz is the tensor's principal value of largest size. A coupling is the size of eQVzz/h, for the isotope's tabulated quadrupole moment Q (Stone, IAEA, INDC(NDS)-0833, 2021).", "The gradients are those of the magnetic state, whose order, uneven filling of the orbitals or slight distortion can give a site a gradient or an asymmetry that the structure's symmetry forbids. Where it makes a site's atoms differ, the largest is given. An NQR line leaves out the hyperfine field of that order, which would split it.", "The remaining notes are on the crystal's structure and ground state.", "r²SCAN puts the magnetic metals Cr, Fe and Co too low in energy beside many of their compounds, so one that has been made can seem unstable, most of all where that element is among its competing phases.", "r²SCAN can give a metal moments that are too large, or that the real one lacks, and can choose the wrong order."], "caution": "Some of these results are doubtful; see the notes after them.", "values": {"sites": {"Y": {"Vzz_1e21_V_per_m2": 7.18, "asymmetry": 0.75}, "Co": {"Vzz_1e21_V_per_m2": 0.93, "asymmetry": 0.74, "isotope": "59Co", "quadrupole_coupling_size_MHz": 9.49, "highest_NQR_line_MHz": 1.92}, "Al": {"Vzz_1e21_V_per_m2": -1.91, "asymmetry": 0.34, "Vzz_axis": "at 15° to its shortest bond (to Co)", "isotope": "27Al", "quadrupole_coupling_size_MHz": 6.78, "highest_NQR_line_MHz": 1.99}}}, "structure": {"cell": {"a": 9.328, "b": 5.467, "c": 7.584, "beta": 103.8}, "sites": [["Y", "8f", 0.1469, 0.1456, 0.1465], ["Co", "8f", 0.1452, 0.3512, 0.5072], ["Al", "4e", 0, 0.624, 0.25]], "relaxed_in": "r²SCAN", "starting_structure": "a calculated one from the Alexandria database"}, "ground_state": {"method": "r²SCAN", "program": "dft", "energy_above_hull_meV_per_atom": 16, "magnetic_order": "antiferromagnetic"}, "notes_on_the_results": {"notes": ["By Löwdin's projections, Al's p orbital along the axis of Vzz holds 0.92 electrons, and the two across it 0.85 each on average. These counts move charge from anions to cations, so they compare only between sites with like neighbours, and to about 0.03 electron. In our tests an imbalance of under 0.2 electron followed the gradient poorly.", "At Y and Co, a coarser mesh of k-points may change the gradient by up to a quarter, or by 0.04 × 10²¹ V/m² where it is small.", "The remaining notes are on the crystal's structure and ground state.", "Another structure of this formula, one built by analogy with a form of Tb₂Co₂Al, in space group Immm, lies 7 meV per atom below the crystal."]}, "run_times": {"this_property": ["r²SCAN single point with electric field gradients, 2 runs (20 atoms, spin-polarised): 79 s (240 k-points) and 2.2 min (480 k-points) on 16 vCPUs (AMD EPYC).", "r²SCAN single point (20 atoms, 270 k-points, spin-polarised): 94 s on 16 vCPUs (AMD EPYC).", "Together these used 81 vCPU-minutes."]}}